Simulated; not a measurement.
{"formula": "LaMgSn6", "space_group": "P4/mmm", "property": "electric field gradients and quadrupole couplings", "method": {"name": "r²SCAN", "program": "dft", "known_error": "In our tests on 74 crystals, 83 quadrupole couplings of various elements lay typically 10% from the measured ones, and within 25% four times in five, though small ones can be far off."}, "notes": ["The gradients are for atoms at rest. Vzz is the tensor's principal value of largest size. A coupling is the size of eQVzz/h, for the isotope's tabulated quadrupole moment Q (Stone, IAEA, INDC(NDS)-0833, 2021). A site's number counts its element's sites in the structure's order.", "Spin–orbit coupling is left out, which can move the gradients at and beside Sn. In our tests it moved some heavy elements' by next to nothing, and Bi's in Bi₂Se₃ by over half.", "The remaining notes are on the crystal's structure and ground state.", "r²SCAN puts grey tin, the reference for Sn, about 0.1 eV per atom too far below white tin, the metal (against the real difference in Mehl et al., arXiv:2010.07168). So a metal's formation energy can be about 0.1 eV too high for each Sn atom, as our fit to measured intermetallics also finds, with a wide scatter. That changes its energy above the hull only where elemental Sn is a competing phase."], "caution": "Some of these results are doubtful; see the notes after them.", "values": {"sites": {"La": {"Vzz_1e21_V_per_m2": 3.25, "asymmetry": 0.0, "Vzz_axis": "along c", "isotope": "139La", "quadrupole_coupling_size_MHz": 16.2, "highest_NQR_line_MHz": 3.47}, "Mg": {"Vzz_1e21_V_per_m2": 0.03}, "Sn1": {"Vzz_1e21_V_per_m2": 24.1, "asymmetry": 0.0}, "Sn2": {"Vzz_1e21_V_per_m2": null}, "Sn3": {"Vzz_1e21_V_per_m2": 12.3, "asymmetry": 0.19}}}, "structure": {"cell": {"a": 4.722, "c": 9.531}, "sites": [["La", "1a", 0, 0, 0], ["Mg", "1b", 0, 0, 0.5], ["Sn", "1c", 0.5, 0.5, 0], ["Sn", "1d", 0.5, 0.5, 0.5], ["Sn", "4i", 0, 0.5, 0.264]], "relaxed_in": "r²SCAN", "starting_structure": "a calculated one from the Alexandria database"}, "ground_state": {"method": "r²SCAN", "program": "dft", "energy_above_hull_meV_per_atom": 112, "magnetic_order": "none"}, "notes_on_the_results": {"notes": ["In 10²¹ V/m², Vzz comes out as +0.86 (asymmetry 0.00) at Sn2. That isn't given as a value, since it changes much with the k-points.", "At Mg, Sn1 and Sn3, a coarser mesh of k-points may change the gradient by up to a quarter, or by 0.04 × 10²¹ V/m² where it is small.", "At Mg the asymmetry comes out as 0.00, and 25Mg's coupling and highest NQR line as 0.168 and 0.05 MHz. Only Vzz is given as a value, and it shows only that the gradient is near zero, since in a metal so small a one may be mostly the k-mesh's noise.", "The remaining notes are on the crystal's structure and ground state.", "Another structure of this formula, one from Alexandria in space group P4/mmm too but with its atoms arranged differently, lies 39 meV per atom below the crystal."]}, "run_times": {"this_property": ["r²SCAN single point with electric field gradients (8 atoms, 1,728 k-points): 7 s on 16 vCPUs (AMD EPYC).", "r²SCAN single point with electric field gradients (8 atoms, 968 k-points): 42 s on 4 vCPUs (Intel Xeon).", "Together these used 4.7 vCPU-minutes."]}}